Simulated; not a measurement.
{"series": "Ru(CH3CH(CH2)CH3)Cl(CO)3* → RuCl(CO)3* + CH3CH(CH2)CH3* (CH3CH(CH2)CH3 is isobutyl, C4H9), on the clean faces of conductors", "what_changes": "the face", "about": "These values are gathered from the members' own records, and the series may have further members that aren't given here. A pair of members is compared in the methods that have both. The methods disagree on it if two put it in opposite orders, each by more than any stated margin, and it's otherwise too close to tell if one is within that margin. Signs are counted likewise. A percentage is null where the mean size is within the margin. Agreement between methods doesn't show that they're right.", "quantities": [{"quantity": "the reaction's energy, in eV", "methods_and_checks": ["Plane-wave PAW DFT. rev-vdW-DF2 made the structures and vibrations, from starts that learned potentials proposed, and r²SCAN+rVV10, optB88-vdW and RPBE are single points on those structures. optB88-vdW is close kin to rev-vdW-DF2, so their agreement shows little, and RPBE has no dispersion, so it binds large fragments too weakly. A star marks what is adsorbed. Each fragment is alone in its cell on a clean face, where a film that grows is crowded and rough. Energies are electronic, with no zero-point energy unless they say so. Against 9 binding energies of H, O and small molecules on Ru, Rh and Ir, derived from measurements, the mean absolute error was 0.33 eV (29% of the mean size) in rev-vdW-DF2, 0.49 (43%) in r²SCAN+rVV10, 0.33 (29%) in optB88-vdW and 0.29 (25%) in RPBE. In rev-vdW-DF2, all of them were too strong. RPBE's error is mostly that of NH₃ and two alkanes, which it binds too weakly or not at all. In rev-vdW-DF2, 7 differences between them of over 0.2 eV (0.61 on average) were 25% off, and 100% had the right sign. So rev-vdW-DF2 missed our pass mark (0.2 eV and 25%, with differences under 50% off and 85% right in sign). Trends between faces are barely tested. No measured case had a halogen, a precursor or a large ligand, or was on Mo or a compound. In all 26 whole reactions that were checked against tabulated enthalpies (of metal halides, carbonyls and RuO₄), all four methods put the way from the gaseous precursor to the film too far uphill, by a mean 1.6 to 1.9 eV a molecule (47% to 57% of the mean size). Their spread doesn't show this error, and how it's shared among the steps is unknown."], "members": [{"member": "RuAl(100)", "rev-vdW-DF2": -0.83, "r²SCAN+rVV10": -0.74, "optB88-vdW": -0.72, "RPBE": -0.75}, {"member": "RuAl(110)", "note": "Ru(CH3CH(CH2)CH3)Cl(CO)3* has a ligand that touches its Ru only by another atom than the usual C, which is 2.55 Å away.", "rev-vdW-DF2": -0.35, "r²SCAN+rVV10": -0.48, "optB88-vdW": -0.19, "RPBE": -0.03}], "agreement": {"margin": 0.05, "all methods but RPBE": {"on_each_member's_sign": {"agree": 2, "disagree": 0}, "on_each_pair's_order": {"agree": 1, "disagree": 0}}, "all methods": {"on_each_member's_sign": {"agree": 1, "disagree": 0, "too_close_to_tell": 1}, "on_each_pair's_order": {"agree": 1, "disagree": 0}}, "r²SCAN+rVV10 against rev-vdW-DF2": {"on_each_member's_sign": {"agree": 2, "disagree": 0}, "on_each_pair's_order": {"agree": 1, "disagree": 0}, "mean_difference": -0.02, "mean_absolute_difference_as_percent_of_the_mean_size": 18.6, "mean_absolute_difference_in_changes_between_members_as_percent_of_their_mean_size": 45.8}, "optB88-vdW against rev-vdW-DF2": {"on_each_member's_sign": {"agree": 2, "disagree": 0}, "on_each_pair's_order": {"agree": 1, "disagree": 0}, "mean_difference": 0.135, "mean_absolute_difference_as_percent_of_the_mean_size": 22.9, "mean_absolute_difference_in_changes_between_members_as_percent_of_their_mean_size": 10.4}, "RPBE against rev-vdW-DF2": {"on_each_member's_sign": {"agree": 1, "disagree": 0, "too_close_to_tell": 1}, "on_each_pair's_order": {"agree": 1, "disagree": 0}, "mean_difference": 0.2, "mean_absolute_difference_as_percent_of_the_mean_size": 33.9, "mean_absolute_difference_in_changes_between_members_as_percent_of_their_mean_size": 50.0}}}, {"quantity": "the barrier, as the rise from the reactants to the highest of them, the top and the products, in eV", "methods_and_checks": ["Plane-wave PAW DFT. rev-vdW-DF2 made the structures and vibrations, from starts that learned potentials proposed, and r²SCAN+rVV10, optB88-vdW and RPBE are single points on those structures. optB88-vdW is close kin to rev-vdW-DF2, so their agreement shows little, and RPBE has no dispersion, so it binds large fragments too weakly. A star marks what is adsorbed. Each fragment is alone in its cell on a clean face, where a film that grows is crowded and rough. Energies are electronic, with no zero-point energy unless they say so. Against 15 barriers of small molecules on Ru, Rh, Ir and NiAl, derived from measurements (three are those of functionals that match molecular beams, one of them RPBE), the mean absolute error was 0.41 eV (46% of the mean size) in rev-vdW-DF2, 0.50 (55%) in r²SCAN+rVV10, 0.35 (39%) in optB88-vdW and 0.16 (18%) in RPBE. On average rev-vdW-DF2 put the 7 from the gas 0.56 eV (77%) too low, the 5 splittings on the surface 0.29 eV (31%) too low and the 3 recombinations 0.28 eV (22%) too high. In rev-vdW-DF2, 29 differences between them of over 0.2 eV (0.87 on average) were 58% off, and 86% had the right sign. So rev-vdW-DF2 missed our pass mark (0.2 eV and 25%, with differences under 50% off and 85% right in sign). RPBE met it. Trends between faces are barely tested. No measured case had a halogen, a precursor or a large ligand, or was on Mo or a silicide. In all 26 whole reactions that were checked against tabulated enthalpies (of metal halides, carbonyls and RuO₄), all four methods put the way from the gaseous precursor to the film too far uphill, by a mean 1.6 to 1.9 eV a molecule (47% to 57% of the mean size). Their spread doesn't show this error, and how it's shared among the steps is unknown."], "members": [{"member": "RuAl(100)", "rev-vdW-DF2": 0.51, "r²SCAN+rVV10": 0.55, "optB88-vdW": 0.53, "RPBE": 0.56}, {"member": "RuAl(110)", "note": "Ru(CH3CH(CH2)CH3)Cl(CO)3* has a ligand that touches its Ru only by another atom than the usual C, which is 2.55 Å away. ", "rev-vdW-DF2": 1.35, "r²SCAN+rVV10": 1.52, "optB88-vdW": 1.31, "RPBE": 1.41}], "agreement": {"margin": 0.05, "all methods but RPBE": {"on_each_member's_sign": {"agree": 2, "disagree": 0}, "on_each_pair's_order": {"agree": 1, "disagree": 0}}, "all methods": {"on_each_member's_sign": {"agree": 2, "disagree": 0}, "on_each_pair's_order": {"agree": 1, "disagree": 0}}, "r²SCAN+rVV10 against rev-vdW-DF2": {"on_each_member's_sign": {"agree": 2, "disagree": 0}, "on_each_pair's_order": {"agree": 1, "disagree": 0}, "mean_difference": 0.105, "mean_absolute_difference_as_percent_of_the_mean_size": 11.3, "mean_absolute_difference_in_changes_between_members_as_percent_of_their_mean_size": 15.5}, "optB88-vdW against rev-vdW-DF2": {"on_each_member's_sign": {"agree": 2, "disagree": 0}, "on_each_pair's_order": {"agree": 1, "disagree": 0}, "mean_difference": -0.01, "mean_absolute_difference_as_percent_of_the_mean_size": 3.2, "mean_absolute_difference_in_changes_between_members_as_percent_of_their_mean_size": 7.1}, "RPBE against rev-vdW-DF2": {"on_each_member's_sign": {"agree": 2, "disagree": 0}, "on_each_pair's_order": {"agree": 1, "disagree": 0}, "mean_difference": 0.055, "mean_absolute_difference_as_percent_of_the_mean_size": 5.9, "mean_absolute_difference_in_changes_between_members_as_percent_of_their_mean_size": 1.2}}}]}